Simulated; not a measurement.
{"formula": "BaPd3Bi", "space_group": "Imma", "property": "electric field gradients and quadrupole couplings", "method": {"name": "r²SCAN+rVV10", "program": "our DFT code", "known_error": "In our tests on 74 crystals, 83 quadrupole couplings of various elements lay typically 10% from the measured ones, and within 25% four times in five, though small ones can be far off."}, "notes": ["The gradients are for atoms at rest. Vzz is the tensor's principal value of largest size. A coupling is the size of eQVzz/h, for the isotope's tabulated quadrupole moment Q (Stone, IAEA, INDC(NDS)-0833, 2021, and for Bi arXiv:2503.19488). A site's number counts its element's sites in the structure's order. The gradients are calculated with harder PAW data than usual, which can change the gradients at elements other than Bi by about a tenth.", "Spin–orbit coupling is left out, which can move the gradients at and beside Bi. In our tests it moved some heavy elements' by next to nothing, and Bi's in Bi₂Se₃ by over half."], "caution": "Some of these results are doubtful; see the notes after them.", "values": {"sites": {"Ba": {"Vzz_1e21_V_per_m2": 3.29, "asymmetry": 0.77, "isotope": "137Ba", "quadrupole_coupling_size_MHz": 18.8, "highest_NQR_line_MHz": 10.3}, "Pd1": {"Vzz_1e21_V_per_m2": -6.49, "asymmetry": 0.79, "isotope": "105Pd", "quadrupole_coupling_size_MHz": 104, "highest_NQR_line_MHz": 28.4}, "Pd2": {"Vzz_1e21_V_per_m2": -4.67, "asymmetry": 0.1, "isotope": "105Pd", "quadrupole_coupling_size_MHz": 74.6, "highest_NQR_line_MHz": 22.3}, "Bi": {"Vzz_1e21_V_per_m2": 27.4, "asymmetry": 0.24, "Vzz_axis": "at 87° to its shortest bond (to Pd)", "isotope": "209Bi", "quadrupole_coupling_size_MHz": 280, "highest_NQR_line_MHz": 46.4}}}, "structure": {"cell": {"a": 5.678, "b": 9.527, "c": 9.061}, "sites": [["Ba", "4e", 0, 0.25, 0.4624], ["Pd", "4e", 0, 0.25, 0.8425], ["Pd", "8g", 0.25, 0.5178, 0.25], ["Bi", "4a", 0, 0, 0]], "relaxed_in": "r²SCAN+rVV10", "starting_structure": "a calculated one from the Alexandria database"}, "ground_state": {"method": "r²SCAN+rVV10", "program": "our DFT code", "energy_above_hull_meV_per_atom": 61, "magnetic_order": "none"}, "notes_on_the_results": {"notes": ["By Löwdin's projections, Bi's p orbital along the axis of Vzz holds 1.13 electrons, and the two across it 1.19 each on average. These counts move charge from anions to cations, so they compare only between sites with like neighbours, and to about 0.03 electron. In our tests an imbalance of under 0.2 electron followed the gradient poorly.", "The gradient at Pd1 and Pd2 is what is left of large parts that cancel. In our repeats of gradients over 0.3 × 10²¹ V/m² that passed our other checks, our DFT code's and VASP's sizes differed by over a quarter at 3 of 36 sites of Pd and 12 of 55 of Pt.", "At Ba, Pd1 and Pd2, a coarser mesh of k-points may change the gradient by up to a quarter, or by 0.04 × 10²¹ V/m² where it is small.", "The remaining notes are on the crystal's structure and ground state.", "Another structure of this formula, one built by analogy with a form of BaPd₃P, in space group I4_1md, lies 60 meV per atom below the crystal."]}, "run_times": {"this_property": ["Our DFT code, r²SCAN+rVV10 single point with electric field gradients, 2 runs (10 atoms, 800 eV cutoff): 85 s (768 k-points) and 2.2 min (2,048 k-points) on 16 vCPUs (Intel Xeon).", "Our DFT code, r²SCAN+rVV10 single point (10 atoms, 360 k-points): 25 s on 16 vCPUs (Intel Xeon).", "Together these used 64 vCPU-minutes."]}}